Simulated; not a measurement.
{"subject": "4H-SiC with Ga on 6.25% of the Si sites (3.0×10²¹ cm⁻³)", "series": ["Dopants on 6.25% of the Si sites of 4H-SiC (3.0×10²¹ cm⁻³)", "Ga on Si in 4H-SiC"], "host": {"name": "4H-SiC", "space_group": "P6_3mc", "conventional_vectors_ang": {"a": [1.539, -2.665, 0.0], "b": [-3.078, 0.0, 0.0], "c": [0.0, 0.0, -10.077]}, "about": "Its lattice was relaxed beforehand in our DFT code, with r²SCAN.", "conduction_edge_at": "M", "valence_edge_at": "Γ"}, "cell": {"about": "One neutral dopant in a periodic cell with the undoped lattice, so the dopants form an ordered array, all of them substitutional, with no pairs, clusters or compensating defects. It doesn't show whether so much can be dissolved, or how much of it would be active in a real sample. In particular, one neutral dopant can't form a negative DX centre by taking another's electron.", "formula": "Si15C16Ga", "nearest_dopants_apart_ang": 6.2, "vectors_ang": [[6.156, 0.0, 0.0], [-3.078, 5.331, 0.0], [0.0, 0.0, 10.077]]}, "structure": {"method": "r²SCAN in VASP 6.6.1 (our patched build), on a k-mesh of 4×4×4, shifted off Γ, with our own optimiser. PBEsol first relaxed 12 starts with no symmetry in a cell of 72 atoms: the dopant on each of the 2 distinct sites, and on the best one or two, with its neighbours moved out or in, with a bond broken in either of two ways, and shaken. r²SCAN then relaxed the lowest few there, each with the symmetry that it nearly had, and the best once more with no symmetry and a bond stretched. The lowest, and up to three others that might be lower at this concentration, were then relaxed in this cell. A form with less symmetry is taken only if it's lower by about 0.03 eV. In r²SCAN, a dopant whose valence differs from the replaced atom's began with a moment, and unless one is given lost it, or was lower without it. A hybrid's own relaxation, which wasn't run, might trap a carrier that this leaves free. On a k-mesh of 6×6×6, shifted off Γ, the best form's forces were large, so it was relaxed again there. The other forms' energies are from before that, on the first mesh.", "site": "Si 2b, beside 4 C (hexagonal)", "point_group": "3m", "keeps_the_site's_symmetry": true, "dopant's_move_ang": 0.03, "bonds_ang": ["C 1.973", "C 1.991", "C 1.991", "C 1.991"], "the_replaced_atom's_bonds_ang": ["C 1.886", "C 1.886", "C 1.886", "C 1.895"], "atoms_near_the_dopant_ang": ["Ga 0.000 0.000 0.000", "C 0.000 0.000 1.973", "C 1.613 0.931 -0.705", "C -1.613 0.931 -0.705", "C 0.000 -1.862 -0.705", "Si 1.536 0.887 2.507", "Si -1.536 0.887 2.507", "Si 0.000 -1.774 2.507"], "other_forms": [{"energy_over_it_eV": 0.04, "site": "Si 2a, beside 4 C (quasi-cubic)", "point_group": "3m", "keeps_the_site's_symmetry": true, "dopant's_move_ang": 0.04, "bonds_ang": ["C 1.962", "C 1.994", "C 1.994", "C 1.994"]}], "notes": ["Another site or form lies close, and the other methods might prefer it."]}, "lattice_strain": {"method": "r²SCAN in VASP 6.6.1 (our patched build): the doped cell's stress, less the undoped cell's and corrected for the plane waves' cutoff and the forces left on its atoms, over the host's stiffness. This is the strain that would free the cell, to first order, averaged over the dopant's orientations. It includes the free carriers' own effect. The bands below are at the undoped lattice, and the gap's further change is the undoped host's under this strain, in r²SCAN.", "known_error": "Against measured lattices, for 17 dopants in Si, Ge, diamond, GaAs, GaSb and two oxides, the median error in the strain over the dopants' density was 0.25 Å³, or 9%, with every sign right, which passed our check. In those oxides, Nb's in SrTiO₃ was 1% too large, and Sn's in In₂O₃ 37% too small. It has no layered host.", "mean_linear_strain_percent": 0.417, "by_axis_percent": {"across c": 0.312, "along c": 0.625}, "linear_strain_over_the_dopants'_density_ang3": 1.38, "gap's_further_change_eV": -0.025}, "bands": {"method": "Each method is a self-consistent run in VASP 6.6.1 (our patched build) on the structure above, with a Gaussian smearing of 0.08 eV and no spin–orbit coupling. Our own script unfolds its orbitals by projecting them on the host's Bloch states. A doped cell's band edge is where most of the weight of the host's edge state has gone, so the dopant's own states may lie in the gap beyond it. Where the dopant splits degenerate states, an edge or valley is the mean of those that fold onto one k-point of the cell. Changes are from the same cell with no dopant, and an edge's own shift is against the mean potential at the cores of the host's atoms beyond the dopant's neighbours. A share on an atom is that of the weight within all the atoms' spheres. Carriers count as free where over half of their orbital (or 35%, if that gives a whole number of them) lies on the host's few states nearest the edge, or nearly all on its nearest dozen, and the edge itself holds some. Two filled orbitals that share one such state evenly count as one. The plane waves reach 430 eV, with the PAW files C_GW, Ga_d_GW and Si_GW. Levels are from the doped cell's valence edge, and their ranges are over the k-points that were run. The dopant's own are the states with over a quarter of their weight on it, within the energies that were looked at. For these levels, an edge that isn't well defined is taken as the undoped cell's, aligned by the potential at the cores, or, in a cell with no free carriers or partly filled band, as its lowest empty level, if that is higher.", "known_error": "Which of a dopant's carriers are bound, and its own levels, weren't checked against measurements, and one dopant in a cell can't be a mixture of charge states. Mo on 6.25% of In₂O₃'s In sites has no free electrons here in HSE06, though measured Mo-doped films have 2 to 5×10²⁰ cm⁻³. In our tests on F in ZnO and Al in Si, a cutoff of 620 eV with finer grids moved the meta-GGAs' change of gap, Fermi level and mass by at most 1%. For Al in 54 atoms of Si, a finer k-mesh moved HSE06's by 3%, 1% and under 1%. The array's shape matters. For 147 dopants in two shapes of cell, scaled to one concentration, r²SCAN's change of gap differed by a median of 0.012 eV (28% of it), and for one in ten by over 0.04 eV, or more than its own size.", "HSE06, a screened hybrid": {"k_mesh": "3×3×3, through Γ", "spin": "It was started with a moment, and the array's moments are all parallel. An edge's level is the two spins' mean.", "outcome": "The dopant mixes so strongly with the host's valence band that its holes are neither clearly free nor clearly bound, so they are given no number, Fermi level or mass.", "moment_bohr_magnetons": {"in_the_dopant's_sphere": 0.07, "in_its_neighbours'": 0.4}, "undoped_gap_eV": 3.137, "conduction_edge": {"shift_eV": 0.183, "weight_kept_percent": 96, "on_the_dopant_percent": 2.6, "split_in_the_minority_spin_between": [{"shift_eV": 0.051, "weight_percent": 25}, {"shift_eV": 0.135, "weight_percent": 40}, {"shift_eV": 0.358, "weight_percent": 24}, {"shift_eV": 0.442, "weight_percent": 8}], "minority_spin_over_majority_eV": 0.019}, "valence_edge": {"note": "It isn't well defined, since the dopant spreads its weight over levels that lie well apart.", "split_in_the_minority_spin_between": [{"shift_eV": -0.262, "weight_percent": 47}, {"shift_eV": 0.787, "weight_percent": 49}]}, "impurity_bands_in_the_gap": [{"spin": "minority", "range_at_its_few_k_points_eV": [-0.47, 0.79], "on_the_dopant_percent": 17, "on_its_neighbours_percent": 49, "can_hold_electrons": 1}], "energies_looked_at_eV": [-1.1, 6.8], "notes": ["Its k-mesh is too coarse to give a wide band's mean level or filling, and may part one such band into several entries."]}, "r²SCAN, a meta-GGA": {"k_mesh": "6×6×6, shifted off Γ", "spin": "It was started with a moment, and lost it.", "outcome": "The dopant mixes so strongly with the host's valence band that its holes are neither clearly free nor clearly bound, so they are given no number, Fermi level or mass.", "undoped_gap_eV": 2.605, "conduction_edge": {"shift_eV": 0.208, "weight_kept_percent": 96, "on_the_dopant_percent": 2.6, "split_between": [{"shift_eV": 0.042, "weight_percent": 24}, {"shift_eV": 0.127, "weight_percent": 40}, {"shift_eV": 0.408, "weight_percent": 24}, {"shift_eV": 0.507, "weight_percent": 8}]}, "valence_edge": {"note": "It isn't well defined, since the dopant spreads its weight over levels that lie well apart.", "split_between": [{"shift_eV": -0.337, "weight_percent": 32}, {"shift_eV": 0.335, "weight_percent": 64}]}, "valence_band_at_the_level_that_one_hole_for_each_dopant_would_reach": {"slope_over_the_undoped_band's": 0.87, "at_each_pair_of_k_points": [0.95, 0.78, 0.93, 0.85], "with_only_the_seven_nearest_put_down_to_the_array": 0.8, "with_the_array's_own_slowing": 0.69, "weight_kept_percent": 58, "on_the_dopant_percent": 13.0, "mostly_in_its_shell": "p", "on_the_replaced_atom_when_undoped_percent": 1.7}, "notes": ["It may also have a state with a moment, as another method does. Their energies weren't compared."]}, "TASK, a meta-GGA made for band gaps": {"k_mesh": "6×6×6, shifted off Γ", "spin": "It was started with a moment, and lost it.", "outcome": "The dopant mixes so strongly with the host's valence band that its holes are neither clearly free nor clearly bound, so they are given no number, Fermi level or mass.", "undoped_gap_eV": 2.955, "conduction_edge": {"shift_eV": 0.215, "weight_kept_percent": 96, "on_the_dopant_percent": 2.4, "split_between": [{"shift_eV": 0.061, "weight_percent": 26}, {"shift_eV": 0.151, "weight_percent": 47}, {"shift_eV": 0.474, "weight_percent": 17}]}, "valence_edge": {"note": "It isn't well defined, since the dopant spreads its weight over levels that lie well apart.", "split_between": [{"shift_eV": -0.356, "weight_percent": 32}, {"shift_eV": 0.354, "weight_percent": 64}]}, "valence_band_at_the_level_that_one_hole_for_each_dopant_would_reach": {"slope_over_the_undoped_band's": 0.88, "at_each_pair_of_k_points": [0.95, 0.78, 0.93, 0.86], "with_only_the_seven_nearest_put_down_to_the_array": 0.81, "with_the_array's_own_slowing": 0.7, "weight_kept_percent": 59, "on_the_dopant_percent": 13.0, "mostly_in_its_shell": "p", "on_the_replaced_atom_when_undoped_percent": 1.7}, "notes": ["It may also have a state with a moment, as another method does. Their energies weren't compared."]}, "LAK, a meta-GGA made for gaps and bonding": {"k_mesh": "6×6×6, shifted off Γ", "spin": "It was started with a moment, and lost it.", "outcome": "The dopant mixes so strongly with the host's valence band that its holes are neither clearly free nor clearly bound, so they are given no number, Fermi level or mass.", "undoped_gap_eV": 3.008, "conduction_edge": {"shift_eV": 0.197, "weight_kept_percent": 96, "on_the_dopant_percent": 2.5, "split_between": [{"shift_eV": 0.042, "weight_percent": 24}, {"shift_eV": 0.125, "weight_percent": 41}, {"shift_eV": 0.391, "weight_percent": 23}, {"shift_eV": 0.495, "weight_percent": 8}]}, "valence_edge": {"note": "It isn't well defined, since the dopant spreads its weight over levels that lie well apart.", "split_between": [{"shift_eV": -0.331, "weight_percent": 34}, {"shift_eV": 0.373, "weight_percent": 62}]}, "valence_band_at_the_level_that_one_hole_for_each_dopant_would_reach": {"slope_over_the_undoped_band's": 0.87, "at_each_pair_of_k_points": [0.94, 0.76, 0.93, 0.85], "with_only_the_seven_nearest_put_down_to_the_array": 0.79, "with_the_array's_own_slowing": 0.67, "weight_kept_percent": 56, "on_the_dopant_percent": 14.0, "mostly_in_its_shell": "p", "on_the_replaced_atom_when_undoped_percent": 1.8}, "notes": ["It may also have a state with a moment, as another method does. Their energies weren't compared."]}}, "run_times": ["PBEsol relaxation of a doped cell in VASP, 12 runs (72 atoms): 132 to 309 s each on 8 vCPUs (AMD EPYC, Intel Xeon).", "r²SCAN relaxation of a doped cell in VASP, 3 runs (72 atoms): 552 to 1,392 s each on 32 vCPUs (AMD EPYC).", "r²SCAN relaxation of a doped cell in VASP, 2 runs (32 atoms): 335 to 530 s each on 8 vCPUs (AMD EPYC).", "r²SCAN bands of the doped cell in VASP, 2 runs (32 atoms): 298 to 550 s each on 16 vCPUs (AMD EPYC).", "r²SCAN relaxation of a doped cell in VASP, 2 runs (32 atoms): 207 to 871 s each on 16 vCPUs (AMD EPYC).", "r²SCAN stress of the doped cell in VASP, 2 runs (32 atoms): 801 to 1,191 s each on 16 vCPUs (AMD EPYC).", "r²SCAN stress of the undoped cell in VASP (32 atoms): 356 s on 8 vCPUs (AMD EPYC).", "r²SCAN bands of the undoped cell in VASP (32 atoms): 273 s on 16 vCPUs (AMD EPYC).", "r²SCAN bands of the undoped cell with carriers in a uniform background in VASP (32 atoms): 234 s on 16 vCPUs (AMD EPYC).", "TASK bands of the doped cell in VASP (32 atoms): 391 s on 16 vCPUs (AMD EPYC).", "TASK bands of the undoped cell in VASP (32 atoms): 195 s on 16 vCPUs (AMD EPYC).", "TASK bands of the undoped cell with carriers in a uniform background in VASP (32 atoms): 292 s on 16 vCPUs (AMD EPYC).", "LAK bands of the doped cell in VASP (32 atoms): 449 s on 16 vCPUs (AMD EPYC).", "LAK bands of the undoped cell in VASP (32 atoms): 272 s on 16 vCPUs (AMD EPYC).", "LAK bands of the undoped cell with carriers in a uniform background in VASP (32 atoms): 132 s on 16 vCPUs (AMD EPYC).", "HSE06 bands of the doped cell in VASP (32 atoms): 3,214 s on 32 vCPUs (AMD EPYC).", "HSE06 bands of the undoped cell in VASP (32 atoms): 653 s on 32 vCPUs (AMD EPYC).", "HSE06 bands of the undoped cell with carriers in a uniform background in VASP (32 atoms): 1,009 s on 32 vCPUs (AMD EPYC)."]}